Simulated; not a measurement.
{"formula": "LiBH4", "space_group": "Pnma", "property": "Seebeck coefficient against doping and temperature", "of": {"carriers": "electrons"}, "method": {"name": "Boltzmann equation at a constant relaxation time, on HSE06's bands with spin–orbit coupling, as our own script fitted them to its levels and r²SCAN's", "program": "The DFT code and BoltzTraP2 26.3.1", "known_error": "In our only tests with gaps over 1 eV in r²SCAN, on three oxides and TiCoSb, whose gaps reach 2.2 eV, it fell short of all 14 measured coefficients, typically by a third."}, "notes": ["BoltzTraP2 interpolated the bands from 261 k-points that symmetry leaves distinct, and misses further points near the edges by about 2 meV.", "Each mass is that of one parabolic band with as many electrons and the same conductivity or Seebeck coefficient.", "The values without an axis are for grains of all orientations side by side.", "While one sign of carrier conducts, the coefficient depends on how the relaxation time changes with energy, and not on its length. The second set of values has scattering in proportion to the density of states, which in doped crystals missed measurements by more, nearly always falling short, and sometimes had the wrong sign.", "Doping only moves the Fermi level in the static crystal's bands, which is crude at 10²¹ per cm³. Phonon drag and polarons are left out, and whether the crystal can be so doped or so heated isn't calculated.", "The remaining notes are on the crystal's structure and ground state.", "The gap in r²SCAN is typically 20 to 30% too narrow, by our tests."], "caution": "Some of these results are doubtful; see the notes after them.", "structure": {"cell": {"a": 7.189, "b": 4.369, "c": 6.548}, "sites": [["Li", "4c", 0.1563, 0.25, 0.1138], ["B", "4c", 0.3105, 0.25, 0.4257], ["H", "4c", 0.4038, 0.25, 0.2695], ["H", "4c", 0.4105, 0.25, 0.5757], ["H", "8d", 0.2099, 0.0258, 0.4243]], "relaxed_in": "r²SCAN", "starting_structure": "a calculated one from the Materials Project"}, "values": {"net_doping_per_cm3": [1e+18, 1e+19, 1e+20, 1e+21], "seebeck_coefficient_microvolt_per_K": {"300 K": [-704, -505, -310, -131], "600 K": [-789, -591, -393, -202], "900 K": [-831, -633, -434, -238]}, "seebeck_coefficient_with_scattering_by_density_of_states_microvolt_per_K": {"300 K": [-641, -444, -252, -86], "600 K": [-730, -532, -335, -146], "900 K": [-788, -590, -393, -202]}, "seebeck_coefficient_by_axis_microvolt_per_K": {"a": {"300 K": [-707, -509, -314, -139], "600 K": [-799, -601, -404, -212], "900 K": [-840, -642, -444, -247]}, "b": {"300 K": [-694, -496, -300, -121], "600 K": [-776, -577, -380, -188], "900 K": [-817, -619, -421, -225]}, "c": {"300 K": [-757, -559, -360, -162], "600 K": [-829, -630, -432, -234], "900 K": [-862, -664, -465, -267]}}, "conductivity_over_relaxation_time_1e18_per_ohm_m_s": {"300 K": [0.017, 0.17, 1.7, 17], "600 K": [0.015, 0.15, 1.5, 14], "900 K": [0.012, 0.12, 1.2, 12]}, "conductivity_over_relaxation_time_by_axis_1e18_per_ohm_m_s": {"a": {"300 K": [0.012, 0.12, 1.2, 12], "600 K": [0.011, 0.11, 1.1, 11], "900 K": [0.0095, 0.095, 0.95, 9.2]}, "b": {"300 K": [0.033, 0.33, 3.3, 32], "600 K": [0.027, 0.27, 2.7, 24], "900 K": [0.021, 0.21, 2.0, 19]}, "c": {"300 K": [0.0051, 0.052, 0.54, 7.1], "600 K": [0.0066, 0.066, 0.66, 6.9], "900 K": [0.0064, 0.064, 0.64, 6.4]}}, "fermi_level_above_the_conduction_band_bottom_eV": {"300 K": [-0.14, -0.08, -0.02, 0.07], "600 K": [-0.35, -0.23, -0.11, 0.03], "900 K": [-0.58, -0.4, -0.22, -0.03]}, "conductivity_mass_in_electron_masses": {"300 K": [1.7, 1.7, 1.7, 1.7], "600 K": [1.9, 1.9, 1.9, 2.0], "900 K": [2.3, 2.3, 2.3, 2.4]}, "seebeck_mass_in_electron_masses": {"300 K": [5.1, 5.1, 5.1, 5.1], "600 K": [4.9, 4.9, 4.9, 4.9], "900 K": [4.5, 4.5, 4.5, 4.4]}, "highest_power_factor_over_relaxation_time_1e10_W_per_m_K2_s": {"300 K": 29, "600 K": 57, "900 K": 65}, "doping_at_that_power_factor_per_cm3": {"300 K": 9e+20, "600 K": 1e+21, "900 K": 1e+21}, "seebeck_coefficient_at_that_power_factor_microvolt_per_K": {"300 K": -142, "600 K": -202, "900 K": -238}, "gap_of_these_bands_eV": 8.42}, "ground_state": {"method": "r²SCAN", "program": "dft", "energy_above_hull_meV_per_atom": 0, "magnetic_order": "none"}, "notes_on_the_results": {"notes": ["The bands are r²SCAN's, corrected by a fit to HSE06's own levels at 60 k-points. Near the edges the fit misses a point that is left out of it by about 3 meV, on average.", "The bands have a gap of 8.42 eV, against a gap of 7.61 eV in r²SCAN with spin–orbit coupling.", "Within 0.3 eV of their bottom, the conduction bands have minima at Γ (one valley), at a point near k = (0, 0.38, 0) (2 valleys, 0.02 eV higher), at the zone-boundary point k = (0, 0, 0.5) (one valley, 0.03 eV higher), at Γ (one valley, 0.05 eV higher) and further off at other points. Here k is in the reciprocal axes of the conventional cell. Valleys with a barrier of under 15 meV between them count as one.", "The highest power factor is sought among the dopings of 10¹⁷ to 10²¹ per cm³ that give the coefficient the carriers' own sign, and leave the Fermi level within 0.5 eV of the gap. At 600 and 900 K it is still rising at one of those limits."]}, "run_times": {"this_property": ["r²SCAN+SOC single point with band energies, 6 runs (24 atoms, 48 k-points): from 4 s (bands at 12 k-points) to 33 s (bands at 182 k-points) on 16 vCPUs, summing to 79 s.", "Gaussian-process model of a hybrid's correction to the bands, 3 runs: 1 to 3 s each on 4 vCPUs (AMD EPYC), summing to 6 s.", "HSE06+SOC single point with band energies, 2 runs (24 atoms, 45 k-points, light settings): 59 s (bands at 20 k-points) and 85 s (bands at 28 k-points) on 16 vCPUs.", "BoltzTraP2, band interpolation and Boltzmann transport (24 atoms, 16 bands, 261 irreducible k-points): 8 s on 4 vCPUs (AMD EPYC).", "BoltzTraP2, band interpolation and search for valleys (24 atoms, 16 bands, 261 irreducible k-points): 4 s on 4 vCPUs (AMD EPYC).", "Together these used 61 vCPU-minutes."]}}